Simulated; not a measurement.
{"formula": "MgMoN2", "space_group": "P6_3/mmc", "property": "point defect", "of": {"defect": "Mo on Mg's site"}, "method": {"name": "r²SCAN supercell at one k-point, searched from several starting structures in PBEsol, corrected for its size, and set against HSE06's band edges", "program": "VASP 6.6.1, with our DFT code for the band edges and the permittivity, and pydefect 0.10.1 for the correction", "known_error": "This sort of defect wasn't checked systematically, but donors' levels deeper than 0.1 eV were 0.4 eV from measured ones on average, and anion vacancies' 0.6 eV; formation energies were 0.5 eV off for Schottky and Frenkel pairs, nearly all in halides, and a like calculation of neutral oxygen vacancies was 0.8 eV off."}, "notes": ["Charges from +3 to −2 were calculated, in a supercell of 96 atoms whose images lie 10.1 Å apart. There, at one mean-value k-point, away from Γ, VASP relaxed 20 defect structures with PBEsol, and then, with r²SCAN, the best at each charge that the defect held. A relaxation stops, often at its first step in the second functional, once it is predicted to gain under 4 meV more in the first or 8 meV in the second, and that gain is counted. One that runs out of steps may have up to 50 meV left. The size correction (after Kumagai and Oba) uses a static permittivity of 11.0 to 17.3 by axis.", "Where Mo has a partly filled d or f shell, its levels are less sure, since r²SCAN misplaces such a shell.", "N₂ is taken as no richer than at 1000 K and 1 bar, and all else is at 0 K.", "Each charge's spin was chosen in PBEsol, at a k-point that splits degenerate levels, so a higher one may be the true one. Only the nearest neighbours are listed, so longer bonds may be left out."], "caution": "Some of these results are doubtful; see the notes after them.", "values": {"host_band_gap_eV": 1.24, "stable_charges": [1, 0], "further_charges_may_be_stable": true, "transition_levels": [{"charges": "+1/0", "above_valence_band_eV": null, "below_conduction_band_eV": null}], "formation_energy_with_fermi_level_at_valence_band_top_eV": {"+2": 1.77, "+1": 1.56, "0": null}, "formation_energy_with_fermi_level_in_mid_gap_eV": 2.18, "growth_for_these_energies": {"favours_the_defect": "most", "chemical_potentials_from_elements_at_0_K_eV": {"Mo": 0.0, "Mg": -2.08}, "in_equilibrium_with": ["elemental Mo", "solid Mo₅N₆ (structure by analogy)"]}, "opposite_growth": {"chemical_potentials_from_elements_at_0_K_eV": {"Mo": -1.35, "Mg": -0.85}, "in_equilibrium_with": ["N₂ gas at 1000 K and 1 bar", "solid Mg₃N₂ from the Materials Project"], "adds_to_formation_energy_eV": 2.59}, "unpaired_electrons": {"+1": 3}}, "structure": {"cell": {"a": 2.909, "c": 10.527}, "sites": [["Mg", "2a", 0, 0, 0], ["Mo", "2c", "1/3", "2/3", 0.25], ["N", "4f", "1/3", "2/3", 0.6275]], "relaxed_in": "r²SCAN", "starting_structure": "a measured one from the Crystallography Open Database"}, "ground_state": {"method": "r²SCAN", "program": "our DFT code", "energy_above_hull_meV_per_atom": 0, "magnetic_order": "none"}, "notes_on_the_results": {"notes": ["Aligned by the mean electrostatic potential, HSE06's valence-band top lies 0.35 eV below r²SCAN's, and its conduction-band bottom 0.05 eV above r²SCAN's, whose gap is 0.84 eV with the supercell's settings. Unless it is said below, a deep level stays put while those edges move, so its depth changes by that edge's shift.", "The level (+1/0) isn't given: a further electron may well be held like the one before it, but this method can't show how deeply. It isn't known whether the defect can turn negative.", "At a charge of +1, with three unpaired electrons and 76% of the atoms' spin on one Mo, it has 6 N at 2.17 Å, where Mg had 6 N at 2.15 Å.", "These further numbers aren't settled. By r²SCAN's own states, at +3, +2, +1, 0, −1 and −2, (+1/0) lies 0.07 eV inside the conduction band. A carrier in a wide orbital is counted from its band edge there, and moves with it from r²SCAN to HSE06. The energy of so spread an electron depends on the cell. At its one k-point, the perfect crystal's lowest empty level lies 0.31 eV above the conduction-band bottom.", "These numbers aren't settled, and are only for information. With the Fermi level at the valence-band top, the formation energy came out at 2.77 eV or less at a charge of 0. A bound isn't a run's energy, but that of the next charge with a weakly bound carrier added.", "With the Fermi level at the valence-band top, the formation energy is 2.66 eV at a charge of +3, 4.41 eV at −1 and 6.06 eV at −2. By these runs those charges are never stable, and in a larger cell the defect may not keep them.", "The remaining notes are on the crystal's structure and ground state.", "At its size, the gap in r²SCAN is typically 20 to 40% too narrow, by our tests, and can be under half the real one."]}, "run_times": {"this_property": ["Our DFT code, r²SCAN single point (8 atoms, 192 k-points): 4 s on 4 vCPUs (AMD EPYC).", "Our DFT code, HSE06 single point with band energies (8 atoms, 243 k-points, bands at 1 k-point): 13 s on 16 vCPUs (AMD EPYC).", "Our DFT code, HSE06 single point (8 atoms, 243 k-points): 11 s on 16 vCPUs (AMD EPYC).", "Our DFT code, r²SCAN single point with band energies (8 atoms, 300 k-points, bands at 4 k-points): 5 s on 4 vCPUs (AMD EPYC).", "Our DFT code, r²SCAN DFPT Γ-point phonons, permittivity and Born charges with their ground state (8 atoms, 243 k-points, 243-point k-mesh for the density and further k-points of its own for the field's response): 12 s on 16 vCPUs (AMD EPYC).", "pydefect, finite-size charge corrections, 19 runs: 2 to 3 s each on 4 vCPUs, summing to 39 s.", "Its runs, timed or not, include those on the perfect crystal, and any on an element, but not those behind its hull of competing phases."]}}